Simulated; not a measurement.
{"formula": "Ba2FeTeO6", "space_group": "C2/m", "property": "orbital make-up of the electronic states", "method": {"name": "r²SCAN+U (U = 2.5 eV on Fe), with Löwdin's projections of the states", "program": "our DFT code", "known_error": "In our tests on eleven compounds of Cr to Ni, VASP's U, which acts on other orbitals than our DFT code's, gave the d states 1 to 9 points more of the valence edge, in one made the lowest empty state another band's, and moved the d states' centre up by up to 0.4 eV and the anion's p down by up to 0.6 in the five where those were compared, while another choice of orbitals often changes a share by 10 to 60% of itself."}, "notes": ["Our DFT code projects the states on free atoms' orbitals, made orthogonal by Löwdin's method, and our own script averages over energy, so counts and shares are approximate.", "A shell's centre is the mean energy of the middle 80% of its filled states, over all its element's atoms, and its marks are the means around their 10% and 90% points. Its count includes its share of the bonds, so a formally empty shell has one too.", "What a shell has below the lowest energy that is counted, as in the 2s bands of N, O and F, is left out, so its count can be short.", "Energies are from the valence-band top, and states are counted down to −12 eV, or −17 for Ba 5p and Te 5s. A shell may have gaps between its marks, so its centre is a mean and needn't be a level. Weight in a distant band can pull a mark far out, and the centre too.", "The U lowers the filled states of the shell that it acts on and raises the empty ones, so these figures depend on its size.", "The shares of the highest filled and the lowest empty state are means over any states that are degenerate with them. Those within 0.3 eV can differ, since a flatter band nearby can outweigh that state.", "The rest of the states lies in shells that aren't named, such as most elements' outer s, or in no orbital, as between the atoms. At the lowest empty state it is so large that the named shells are a poor description. Most metals' empty p shells aren't projected on, so their neighbours' counts and shares take in part of that weight.", "The empty d shell of Ba is projected on for the shares, and not for the counts.", "The d shell of Ba is wide enough to take in part of the neighbours' states, so its weight in the filled states can be too high.", "These states are calculated without spin–orbit coupling, which would split Ba 5p and Te 5p.", "The remaining notes are on the crystal's structure and ground state.", "In our tests on oxides, the gap in r²SCAN with a U missed measured ones by 0.5 eV on average, and was about as often too wide as too narrow.", "r²SCAN+U can choose the wrong magnetic order, or give one to a crystal that really has none.", "With a U, an order of the d orbitals can distort a crystal far more than it really does."], "caution": "The crystal's structure or ground state is in some doubt; see the notes after the results.", "values": {"filled_shells": {"Ba 5p": {"electrons_per_atom": 5.9, "centre_eV": -12.23, "lower_mark_eV": -12.5, "upper_mark_eV": -11.3}, "Fe 3d": {"electrons_per_atom": 6.2, "centre_eV": -3.6, "lower_mark_eV": -5.9, "upper_mark_eV": -0.5}, "Te 5s": {"electrons_per_atom": 0.7, "centre_eV": -10.56, "lower_mark_eV": -11.8, "upper_mark_eV": -9.0}, "Te 5p": {"electrons_per_atom": 1.2, "centre_eV": -6.72, "lower_mark_eV": -7.4, "upper_mark_eV": -5.0}, "O 2p": {"electrons_per_atom": 5.1, "centre_eV": -3.61, "lower_mark_eV": -6.6, "upper_mark_eV": -2.0}}, "shares_within_0.3_eV_of_the_valence_band_top_percent": {"Fe 3d": 81, "O 2p": 16, "Ba 5d": 1, "Te 5s": 1, "the rest": 1}, "shares_within_0.3_eV_of_the_conduction_band_bottom_percent": {"O 2p": 32, "Te 5s": 23, "Fe 3d": 6, "Ba 5d": 1, "the rest": 38}, "shares_of_the_highest_filled_state_percent": {"Fe 3d": 77, "O 2p": 21, "Te 5s": 1, "the rest": 1}, "shares_of_the_lowest_empty_state_percent": {"O 2p": 29, "Te 5s": 22, "Fe 3d": 2, "Ba 5d": 1, "the rest": 46}}, "structure": {"cell": {"a": 10.162, "b": 5.891, "c": 10.12, "beta": 108.84}, "sites": [["Ba", "4i", 0.1277, 0, 0.386], ["Ba", "4i", 0.2867, 0, 0.8457], ["Fe", "4i", 0.4003, 0, 0.2103], ["Te", "2a", 0, 0, 0], ["Te", "2d", 0, 0.5, 0.5], ["O", "4i", 0.1833, 0, 0.1348], ["O", "4i", 0.3867, 0, 0.6218], ["O", "8j", 0.0557, 0.2316, 0.893], ["O", "8j", 0.1158, 0.2713, 0.6197]], "relaxed_in": "r²SCAN+U (U = 2.5 eV on Fe)", "starting_structure": "a calculated one from the Alexandria database"}, "ground_state": {"method": "r²SCAN+U", "program": "our DFT code", "energy_above_hull_meV_per_atom": 37, "magnetic_order": "antiferromagnetic"}, "notes_on_the_results": {"notes": ["The highest energy at which Ba 5p holds most of the states is −11.86 eV, and the next band begins 0.70 eV above that.", "The remaining notes are on the crystal's structure and ground state.", "The crystal's relaxation began in space group R-3m with 20 atoms in the primitive cell, and didn't keep that symmetry.", "The electrons with a U may settle in several states, and this is the lowest that a search found in this cell."]}, "run_times": {"this_property": ["Our DFT code, r²SCAN+U single point with density of states, 2 runs (40 atoms, 45 k-points, 360-point k-mesh for the density of states, spin-polarised): 10 to 11 min each on 16 vCPUs (AMD EPYC).", "Of these, the runs added for the analysis of the shells (methods run: r²SCAN+U) used 2.8 vCPU-hours.", "Of these, the runs added for the analysis of the band edges (methods run: r²SCAN+U) used 2.7 vCPU-hours.", "A calculation may also rest on runs that weren't added for it."]}}